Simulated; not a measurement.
{"formula": "Y4RuIn3", "space_group": "P4/mmm", "property": "plasma frequency and Fermi velocity", "method": {"name": "r²SCAN", "program": "The DFT code and BoltzTraP2 26.3.1", "known_error": "In our tests on 28 metals, its plasma frequencies missed the measured ones by 13% in the median and were mostly too high, most of all in the magnets Fe and FeSn, at 1.7 and 2.6 times the measured."}, "notes": ["BoltzTraP2 interpolated the bands from 266 irreducible k-points. The sums over the Fermi surface are at 300 K, without spin–orbit coupling. The plasma frequency is Drude's, unscreened. All electrons are taken to have one mean free path λ, which isn't calculated. Correlations that make electrons heavier are left out.", "These are the figures of the magnetic order that is given, and can change much with that order."], "values": {"plasma_frequency_eV": 3.48, "rms_fermi_velocity_1e5_m_per_s": 5.15, "resistivity_times_mean_free_path_1e-16_ohm_m2": 23.1, "lowest_plasma_frequency_eV": 3.43, "highest_plasma_frequency_eV": 3.58, "resistivity_times_mean_free_path_along_best_axis_1e-16_ohm_m2": 19.4, "resistivity_times_mean_free_path_along_worst_axis_1e-16_ohm_m2": 25.6}, "structure": {"cell": {"a": 3.54, "c": 15.78}, "sites": [["Y", "2g", 0, 0, 0.1019], ["Y", "2g", 0, 0, 0.3668], ["Ru", "1c", 0.5, 0.5, 0], ["In", "1d", 0.5, 0.5, 0.5], ["In", "2h", 0.5, 0.5, 0.2361]], "relaxed_in": "r²SCAN", "starting_structure": "a calculated one from the Alexandria database"}, "ground_state": {"method": "r²SCAN", "program": "dft", "energy_above_hull_meV_per_atom": 15, "magnetic_order": "antiferromagnetic"}, "notes_on_the_results": {"notes": ["The plasma frequency is 3.43 eV in the ab plane and 3.58 along c, with a root mean square of 3.48. On their own k-mesh, these sums have 0.43 states per eV and atom at the Fermi level.", "The resistivity times λ is 25.6 × 10⁻¹⁶ Ω m² in the ab plane and 19.4 along c, with a harmonic mean of 23.1.", "The remaining notes are on the crystal's structure and ground state.", "Each spin is spread over several atoms or lies between them. The spin density's absolute value adds up to 0.62 μB per formula unit, and the moments within atomic spheres, without their signs, to 0.31. The state that counts as parallel spins has a net moment of 0.40 μB per formula unit, though part of that state's own spin density is opposed, so that its absolute value adds up to 0.54. DFT often gives a metal weak moments that the real one lacks, so this one's may not be real."]}, "run_times": {"this_property": ["r²SCAN single point with band energies, 5 runs (8 atoms, 484 k-points, spin-polarised): from 79 s (bands at 56 k-points) to 7.0 min (bands at 320 k-points) on 4 vCPUs (Intel Xeon), summing to 23 min.", "BoltzTraP2, band interpolation and Boltzmann transport, 3 runs (8 atoms): from 6 s (14 bands, 112 irreducible k-points) to 11 s (14 bands, 266 irreducible k-points) on 4 vCPUs, summing to 24 s.", "Together these used 93 vCPU-minutes."]}}